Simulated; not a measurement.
{"formula": "Zr2GeN", "space_group": "P6_3/mmc", "property": "electric field gradients and quadrupole couplings", "method": {"name": "r²SCAN", "program": "dft", "known_error": "In our tests on 74 crystals, 83 quadrupole couplings of various elements lay typically 10% from the measured ones, and within 25% four times in five, though small ones can be far off."}, "notes": ["The gradients are for atoms at rest. Vzz is the tensor's principal value of largest size. A coupling is the size of eQVzz/h, for the isotope's tabulated quadrupole moment Q (Stone, IAEA, INDC(NDS)-0833, 2021)."], "caution": "Some of these results are doubtful; see the notes after them.", "values": {"sites": {"Zr": {"Vzz_1e21_V_per_m2": 0.48, "asymmetry": 0.0, "isotope": "91Zr", "quadrupole_coupling_size_MHz": 2.06, "highest_NQR_line_MHz": 0.619}, "Ge": {"Vzz_1e21_V_per_m2": -18.2, "asymmetry": 0.0, "isotope": "73Ge", "quadrupole_coupling_size_MHz": 86.0, "highest_NQR_line_MHz": 14.3}, "N": {"Vzz_1e21_V_per_m2": -0.07, "asymmetry": 0.0, "Vzz_axis": "along c", "isotope": "14N", "quadrupole_coupling_size_MHz": 0.036, "highest_NQR_line_MHz": 0.027}}}, "structure": {"cell": {"a": 3.29, "c": 13.536}, "sites": [["Zr", "4f", "1/3", "2/3", 0.5929], ["Ge", "2c", "1/3", "2/3", 0.25], ["N", "2a", 0, 0, 0]], "relaxed_in": "r²SCAN", "starting_structure": "a calculated one from the Alexandria database"}, "ground_state": {"method": "r²SCAN", "program": "dft", "energy_above_hull_meV_per_atom": 138, "magnetic_order": "none"}, "notes_on_the_results": {"notes": ["At N, a coarser mesh of k-points changes the gradient by 11%.", "By Löwdin's projections, N's p orbital along the axis of Vzz holds 1.39 electrons, and the two across it 1.39 each on average. These counts move charge from anions to cations, so they compare only between sites with like neighbours, and to about 0.03 electron. In our tests an imbalance of under 0.2 electron followed the gradient poorly.", "At Zr and Ge, a coarser mesh of k-points may change the gradient by up to a quarter, or by 0.04 × 10²¹ V/m² where it is small."]}, "run_times": {"this_property": ["r²SCAN single point with electric field gradients (8 atoms, 3,750 k-points): 7 s on 16 vCPUs (AMD EPYC).", "r²SCAN single point with electric field gradients (8 atoms, 1,805 k-points): 18 s on 4 vCPUs (AMD EPYC).", "r²SCAN single point (8 atoms, 900 k-points): 14 s on 4 vCPUs (AMD EPYC).", "Together these used 4.0 vCPU-minutes."]}}